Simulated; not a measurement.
{"what": "the O 1s, Ti 2p and N 1s XPS lines at a defect", "defect": "interstitial O", "place": "3.2 Å inside the electrode from interface 1", "stack": "amorphous HfO₂ between TiN(001) electrodes", "series": ["XPS lines: Interstitial O, in a stack of amorphous HfO₂ between TiN(001) electrodes, by its depth", "XPS lines: Interstitial O inside the electrode, for amorphous HfO₂ between electrodes, by the electrode"], "model": "The clean cell has 289 atoms and an area of 116 Å², with sides of 10.8 and 10.8 Å. It repeats the electrode and the oxide with no vacuum, so it's a shorted capacitor with two interfaces, whose outer planes of metal are 18.8 Å apart. The electrode is 5 atomic planes of rock-salt TiN(001). It has r²SCAN's lattice. The oxide has its exact formula, with no further oxygen for the electrode. So thin a glass lies partly in layers along the electrodes. The learned potential PET-MAD melted the oxide and cooled it over 19 ps to its bulk's density, with springs that kept the electrode whole and the layers from mixing. r²SCAN took the lowest of 3 such stacks, tried 14 local disturbances on it (none of the last round lowered it by over 0.06 eV), and relaxed its atoms and period. It is one model, and a real interface has many structures. A barrier comes from a straight line through the oxide's inner potentials, extended towards the metal, though in a glass they can bend. ", "method": "XPS binding energies by ΔSCF in VASP 6.6.1, with plane waves to 420 eV and PAW potentials, in the meta-GGA r²SCAN, the meta-GGA LAK and the GGA PBEsol, each self-consistent. A binding energy is the total energy with one core electron taken from one atom, less the ground state's, with the atoms held. The valence electrons relax about the hole. The hole is spherical and has no spin, and the other core electrons are frozen, so there are no multiplets, spin–orbit splittings, satellites or widths. The structures were relaxed beforehand in our DFT code's r²SCAN. The runs have the one k-point (¼, ¼, 0), 0.2 eV of Gaussian smearing and no spin. The electron goes to the Fermi level, so the cell stays neutral. The hole's periodic images are removed by this study's own model of a Gaussian charge between grounded plates, with the oxide's calculated optical permittivity. The metal's electrons screen the hole, partly on its own atom, whose gain is counted in the bands within about 1 eV of the Fermi level. Holes are made only in the metal and within about 5.5 Å of it, since in so small a cell a further one and its images can pull the oxide's conduction band down to the Fermi level. The defect has the lowest form that a search found near its site, from starts that were built by rule or proposed by learned potentials. It's named as it was built, and its bonds show what it became. Only a few of the added and near atoms have a hole. Most near ones were picked for a bond to an added atom or for the largest change of their potential in our DFT code, so they aren't typical. The Fermi level sets its charge. Its own images are removed by that model too, with the static permittivity and a charge that is fitted to the far atoms' levels. The PAW files are Hf_sv_GW, N, O and Ti_sv. Where mixing didn't settle, a run went on by direct minimisation, and any error from FEXCP is that first try's.", "known_errors": "Against measurements, this study's HSE06 values (r²SCAN's at metals) were off on average by 0.32 eV (28.4%) in 55 shifts of atoms at interfaces or defects (with the right sign in 50 of the 51 of 0.3 eV or more), 0.33 eV (12.1%) in 16 shifts between layers (with the right sign in 16 of the 16 of 0.3 eV or more) and 0.42 eV (42% of a typical shift of 1 eV) in 38 lines counted from another element's or from a metal's Fermi level. Our marks are 25% with nine right signs in ten for each of the first two groups, and 0.5 eV for the third. By those, the first misses. Without GeO₂'s values, whose miss led us to change Ge's PAW file, the first group was 0.29 eV (26.6%) off, and the first misses. 49 more measured values have no calculated one. A measured peak's assignment to a bonding is itself often inferred, and some were measured on another shell, as Ga's and Ge's 3d. Of the shifts in the first two groups, O's 12 were 0.50 eV (32.1%) off. As a test of the frozen core, HSE06's shifts between gas molecules were set against all-electron ΔSCF in PySCF: O 1s was, on average over 15 shifts, 0.02 eV (1%) off; Ti 2p was, in one shift, 0.29 eV (7%) too large; N 1s was, on average over 5 shifts, 0.07 eV (2%) off. The oxide's binding energies include this model's interface dipole, and are probably too high: against 18 measurements, such stacks' barriers for electrons in our DFT code's HSE06 were 0.8 eV off on average (25%) with oxidised interfaces and 1.3 eV (42%) with stoichiometric ones, mostly too low. In r²SCAN, in two stacks on Ru, a 4 × 4 mesh of k-points lowered the metal's line by 0.12 to 0.13 eV, which can be most of a metal atom's shift, and six of the oxide's by up to 0.06 eV (6% of a shift of 1 eV). In four stacks, twice the area moved eight of the oxide's lines by −0.07 to +0.12 eV. It raised most those whose hole draws part of an electron into the oxide, as happens where the barrier is low. ", "conventions": "A shift is positive where the binding energy is higher, and counts from a layer's mean line in the clean stack: O 1s from that of the amorphous HfO₂ and Ti 2p and N 1s from that of the electrode. A mean line is that of the layer's regular inner atoms, with their mean initial state and the mean screening of up to three of them. In the oxide they are those 3 to 5.5 Å from the metal, which screens them more than it would a thick film, and so unevenly that this zero is uncertain by a few tenths of an eV. A shift's initial-state part is that of the core's Kohn–Sham level in the ground state, and its final-state part is the rest, which comes from how the hole is screened. Each binding energy is calculated as a difference from the same line in a gas, and put on an absolute scale by the measured O 1s at 539.9 eV in H₂O (as given in Huang, J. Chem. Theory Comput., 20, 7990, 2024), Ti 2p₃/₂ at 465.4 eV in TiCl₄ (as given in Kahk, Faraday Discuss., 236, 364, 2022) and N 1s at 405.56 eV in NH₃ (as given in Huang, J. Chem. Theory Comput., 20, 7990, 2024). A shift uses no measured value. Bader charges are our DFT code's, in r²SCAN, without the hole. Atoms keep their numbers in the clean stack. A depth counts from the plane that divides two layers, which an interface's own atoms can lie on either side of. Added atoms follow the last. A change is an atom's binding energy with the defect, less its own in the clean stack. Places in Å count from the defect's centre, with z across the layers.", "mean_lines_of_the_clean_stack": [{"line": "Ti 2p", "layer": "electrode", "inner_atoms": 13, "of_which_a_hole_counts_in_the_mean": 1, "shift_eV": "the zero", "Ti 2p₃/₂ binding energy from the Fermi level, eV": {"r²SCAN": 455.18, "LAK": 455.05, "PBEsol": 455.61}, "standard_deviation_of_their_initial_state_shifts_in_PBEsol_eV": 0.03}, {"line": "N 1s", "layer": "electrode", "inner_atoms": 13, "of_which_a_hole_counts_in_the_mean": 1, "shift_eV": "the zero", "N 1s binding energy from the Fermi level, eV": {"r²SCAN": 397.13, "LAK": 397.06, "PBEsol": 397.36}, "standard_deviation_of_their_initial_state_shifts_in_PBEsol_eV": 0.05}, {"line": "O 1s", "layer": "amorphous HfO₂", "inner_atoms": 30, "of_which_a_hole_counts_in_the_mean": 3, "shift_eV": "the zero", "O 1s binding energy from the Fermi level, eV": {"r²SCAN": 531.38, "LAK": 531.43, "PBEsol": 531.34}, "standard_deviation_of_their_initial_state_shifts_in_PBEsol_eV": 0.25, "part of the line that is screening by the other layers, in the continuum model, eV": -0.3}], "the_same_atoms_in_the_clean_stack": [{"atom": "Ti86", "place": "2.1 Å into the electrode from the electrode's outer plane at interface 1", "bonds_angstrom": {"N106": 2.098, "N92": 2.1, "N82": 2.11, "N79": 2.112, "N54": 2.114, "N83": 2.132}, "bader_charge": 1.83, "Ti 2p shift, eV": {"r²SCAN": -0.14, "LAK": -0.13, "PBEsol": -0.13}, "parts_of_PBEsol's_shift_eV": {"initial_state": -0.12, "final_state": -0.01}, "Ti 2p₃/₂ binding energy from the Fermi level, eV": {"r²SCAN": 455.04, "LAK": 454.92, "PBEsol": 455.48}}, {"atom": "N70", "place": "4.2 Å into the electrode from the electrode's outer plane at interface 2", "bonds_angstrom": {"Ti74": 2.11, "Ti73": 2.114, "Ti64": 2.117, "Ti102": 2.125, "Ti77": 2.127, "Ti50": 2.128}, "bader_charge": -1.83, "N 1s shift, eV": {"r²SCAN": 0.02, "LAK": 0.02, "PBEsol": 0.02}, "parts_of_PBEsol's_shift_eV": {"initial_state": 0.03, "final_state": -0.01}, "N 1s binding energy from the Fermi level, eV": {"r²SCAN": 397.15, "LAK": 397.08, "PBEsol": 397.38}}], "with_the_defect": [{"place": "3.2 Å into the electrode from the electrode's outer plane at interface 1", "new_bonds_angstrom": {"Ti64–O290": 1.9, "Ti74–O290": 1.9, "Ti86–O290": 1.89, "Ti102–O290": 1.89}, "atoms_with_a_hole": [{"atom": "O290", "which": "added", "place": "3.2 Å into the electrode from the electrode's outer plane at interface 1", "bonds_angstrom": {"Ti86": 1.893, "Ti102": 1.894, "Ti64": 1.899, "Ti74": 1.901}, "bader_charge": -1.15, "O 1s shift, eV": {"r²SCAN": -0.89, "LAK": -1.12, "PBEsol": -0.61}, "parts_of_PBEsol's_shift_eV": {"initial_state": 0.13, "final_state": -0.74}, "O 1s binding energy from the Fermi level, eV": {"r²SCAN": 530.49, "LAK": 530.31, "PBEsol": 530.73}}, {"atom": "Ti86", "which": "bonded to the added O", "place": "2.1 Å into the electrode from the electrode's outer plane at interface 1", "bonds_angstrom": {"O290": 1.893, "N106": 2.07, "N79": 2.095, "N83": 2.106, "N82": 2.265, "N92": 2.281, "N54": 2.332}, "bader_charge": 1.89, "Ti 2p shift, eV": {"r²SCAN": 0.13, "LAK": 0.12, "PBEsol": 0.13}, "parts_of_PBEsol's_shift_eV": {"initial_state": 0.1, "final_state": 0.03}, "Ti 2p₃/₂ binding energy from the Fermi level, eV": {"r²SCAN": 455.31, "LAK": 455.17, "PBEsol": 455.74}, "change_eV": {"r²SCAN": 0.26, "LAK": 0.25, "PBEsol": 0.27}, "parts_of_PBEsol's_change_eV": {"initial_state": 0.22, "final_state": 0.05}}, {"atom": "N70", "which": "2.1 Å from the defect's centre", "place": "4.0 Å into the electrode from the electrode's outer plane at interface 2", "bonds_angstrom": {"Ti50": 1.968, "Ti73": 1.978, "Ti77": 1.982, "Ti64": 2.33, "Ti74": 2.335, "Ti102": 2.46}, "bader_charge": -1.64, "N 1s shift, eV": {"r²SCAN": -0.76, "LAK": -0.81, "PBEsol": -0.7}, "parts_of_PBEsol's_shift_eV": {"initial_state": -0.44, "final_state": -0.26}, "N 1s binding energy from the Fermi level, eV": {"r²SCAN": 396.37, "LAK": 396.25, "PBEsol": 396.66}, "change_eV": {"r²SCAN": -0.78, "LAK": -0.83, "PBEsol": -0.72}, "parts_of_PBEsol's_change_eV": {"initial_state": -0.47, "final_state": -0.25}}], "near_atoms_angstrom": {"O290": [0.0, 0.0, 0.0], "Ti86": [-1.27, 0.85, 1.12], "Ti102": [1.23, -0.82, 1.19], "Ti64": [-0.87, -1.27, -1.11], "Ti74": [0.84, 1.28, -1.12], "N70": [1.43, -0.97, -1.26], "N54": [-1.49, 1.0, -1.2], "N92": [0.92, 1.42, 1.38], "N82": [-0.99, -1.38, 1.38], "N62": [2.85, 1.66, -1.03], "N59": [-0.44, -3.29, -0.98], "N99": [1.62, -2.85, 1.12], "N91": [3.27, -0.4, 1.09], "N30": [-0.85, -1.24, -3.14], "N60": [-2.91, -1.64, -1.0], "N63": [0.39, 3.32, -1.02], "N40": [0.81, 1.25, -3.16]}, "PBEsol's initial-state changes of the near atoms' lines, with no hole, eV": {"Ti86 2p": 0.22, "Ti102 2p": 0.15, "Ti64 2p": 0.21, "Ti74 2p": 0.2, "N70 1s": -0.47, "N54 1s": -0.44, "N92 1s": -0.41, "N82 1s": -0.4, "N62 1s": 0.07, "N59 1s": 0.07, "N99 1s": 0.03, "N91 1s": 0.06, "N30 1s": 0.06, "N60 1s": 0.05, "N63 1s": 0.06, "N40 1s": 0.07}}], "agreement_of_the_functionals_on_the_changes": {"margin": 0.1, "all methods": {"on_each_atom's_sign": {"agree": 2, "disagree": 0}, "on_each_pair's_order": {"agree": 1, "disagree": 0}}, "LAK against r²SCAN": {"on_each_atom's_sign": {"agree": 2, "disagree": 0}, "on_each_pair's_order": {"agree": 1, "disagree": 0}, "mean_difference": -0.03, "mean_absolute_difference_as_percent_of_the_mean_size": 5.8, "mean_absolute_difference_in_changes_between_atoms_as_percent_of_their_mean_size": 3.8}, "PBEsol against r²SCAN": {"on_each_atom's_sign": {"agree": 2, "disagree": 0}, "on_each_pair's_order": {"agree": 1, "disagree": 0}, "mean_difference": 0.035, "mean_absolute_difference_as_percent_of_the_mean_size": 6.7, "mean_absolute_difference_in_changes_between_atoms_as_percent_of_their_mean_size": 4.8}}, "median minutes for one hole on 32 CPUs, with each functional starting from the last one's orbitals": {"PBEsol": 13.5, "r²SCAN": 9.8, "LAK": 9.4}, "run_times": ["single points of the ground state in VASP, in PBEsol, then r²SCAN, then LAK, 2 runs (289 to 290 atoms): 1,468 to 1,615 s each on 32 vCPUs (AMD EPYC, Intel Xeon).", "single points with a core hole in VASP, in PBEsol, then r²SCAN, then LAK, 10 runs (289 to 290 atoms): 1,295 to 4,070 s each on 32 vCPUs (AMD EPYC, Intel Xeon)."]}